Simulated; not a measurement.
{"series": "the Al vacancy in a stack of Al₂O₃ on Al₀.₂₅Ga₀.₇₅N(0001), by its depth at interface 1, the Ga face, (0001), of Al₀.₂₅Ga₀.₇₅N under Al₂O₃", "what_changes": "its depth, and with it the local bonds and strain, and the potential of any built-in field, which in a glass is an accident of this small cell", "about": "These values are gathered from the members' own records, and the series may have further members that aren't given here. A pair of members is compared in the methods that have both. The methods disagree on it if two put it in opposite orders, each by more than any stated margin, and it's otherwise too close to tell if one is within that margin. Signs are counted likewise. A percentage is null where the mean size is within the margin. Agreement between methods doesn't show that they're right.", "quantities": [{"quantity": "the level +4/+3, in eV over the valence edge of Al₀.₂₅Ga₀.₇₅N", "methods_and_checks": ["Plane-wave PAW DFT, with waves that fade out about a cutoff of 510 eV and end at 561, the one k-point (¼, ¼, ¼) and 0.01 eV of Gaussian smearing. The meta-GGA r²SCAN and the screened hybrid HSE06 each relaxed all the atoms, at a fixed lattice. Each cell is a periodic stack of 200 to 350 atoms or so, and a charge's images are corrected for in a model of layered dielectrics. Each charge has the lowest form that a search found near that site with the charge kept at the defect. Where a level lies outside the stack's gap, one of its charges is only metastable, and may lie several eV over a form that gives its carrier to the bands. A layer's band edges are calculated apart, in the same functional on a k-mesh, and lined up by the potential at its inner atoms. They are the bulk material's, and lack a thin layer's confinement, though a monolayer's are those of the lone sheet. A crystal's have r²SCAN's shift from spin–orbit coupling, which nothing else has, and a glass's lie in the tails of its bands. Against 10 measured levels of dangling bonds at Si and SiC under SiO₂, HSE06 was 0.58 eV off on average (28% of the gap). That failed our check, as it did no better between like cases than predicting no change. On Si its +1/0 levels were on average 0.31 eV too low (28%), and its 0/−1 levels 0.13 eV too high (12%). On SiC those of a C adatom over a second-layer C, which may not be the measured centre, were 2.01 eV too high (62%). On the hollow site, which was tried afterwards, its +1/0 level was 0.43 eV too low (13%), and its 0/−1 level 0.92 eV too high (28%). Against 46 measured levels of main-group defects in bulk crystals, placed in the middle of such stacks' channels, HSE06 gave a value for 43, and was 0.13 eV off on average (7% of the gap). That missed our marks, but beat predicting no change between like cases. Against 24 measured levels of transition metals placed likewise, HSE06 was 0.18 eV off on average (13% of the gap). That passed our check. Against 9 measured levels in insulators, which are less surely assigned, HSE06 gave a value for 7, and was 0.54 eV off on average (8% of the insulator's calculated gap), mostly too low. That missed our marks, but beat predicting no change between like cases. Against 36 measured valence offsets at insulators, HSE06 was 0.73 eV off on average (36% of their size), mostly too low. That missed our marks, but beat predicting no change between like cases. HSE06's isotropic hyperfine couplings were a median of 22% from 9 measured ones. That missed our marks, but beat predicting no change between like cases. On Al₂O₃ on Al₀.₂₅Ga₀.₇₅N(0001): The disorder of so small a cell leaves a built-in field of about 0.6 V/nm in the film, in HSE06, which shifts its levels with depth. The Al₂O₃ has partly ordered, following the crystal, with its O in five planes, so it is no true glass, though its band edges are taken as the glass's."], "members": [{"member": "6.0 Å into the Al₀.₂₅Ga₀.₇₅N from interface 1, the Ga face, (0001), of Al₀.₂₅Ga₀.₇₅N under Al₂O₃ (at Al83, which was bonded to four N)", "note": "In HSE06's charge +4, +3 and +2 a neighbouring N has moved into the vacant site and left its own, which makes another defect. So a level between such a charge and another joins two different defects. ", "HSE06": 0.16, "HISS": 0.61, "TASK": -0.43, "r²SCAN": -0.36}, {"member": "3.4 Å into the Al₀.₂₅Ga₀.₇₅N from interface 1, the Ga face, (0001), of Al₀.₂₅Ga₀.₇₅N under Al₂O₃ (at Al106, which was bonded to four N)", "note": "In HSE06's charge +4, +3 and +2 a neighbouring N has moved into the vacant site and left its own, which makes another defect. So a level between such a charge and another joins two different defects. In charge +4 the atoms ended in different forms in HSE06 and r²SCAN, so part of their difference is one of structure. ", "HSE06": 0.28, "HISS": 0.85, "TASK": -0.77, "r²SCAN": -0.47}, {"member": "0.8 Å into the Al₀.₂₅Ga₀.₇₅N from interface 1, the Ga face, (0001), of Al₀.₂₅Ga₀.₇₅N under Al₂O₃ (at Al143, which was bonded to three N and one O)", "note": "In HSE06's charge +4 and +3 a neighbouring N has moved into the vacant site and left its own, which makes another defect. So a level between such a charge and another joins two different defects. In HSE06 these atoms have left their sites in the clean stack, by up to 2.5 Å: in charge +4 and +3, O225; in charge +2 and +1, N125 and O225. The energies and levels of such a charge include that rearrangement. In charge +2 the atoms ended in different forms in HSE06 and r²SCAN, so part of their difference is one of structure. A cell of twice the area moves HSE06's energy of charge +4 by +0.44 eV, +3 by +0.37 eV, +2 by +0.58 eV and +1 by +0.42 eV, so the values aren't converged to better than that.", "HSE06": 0.27, "HISS": 0.84, "TASK": -0.37, "r²SCAN": -0.35}], "agreement": {"margin": 0.05, "HISS against HSE06": {"on_each_member's_sign": {"agree": 3, "disagree": 0}, "on_each_pair's_order": {"agree": 2, "disagree": 0, "too_close_to_tell": 1}, "mean_difference": 0.53, "mean_absolute_difference_as_percent_of_the_mean_size": 223.9, "mean_absolute_difference_in_changes_between_members_as_percent_of_their_mean_size": 100.0}, "TASK against HSE06": {"on_each_member's_sign": {"agree": 0, "disagree": 3}, "on_each_pair's_order": {"agree": 1, "disagree": 1, "too_close_to_tell": 1}, "mean_difference": -0.76, "mean_absolute_difference_as_percent_of_the_mean_size": 321.1, "mean_absolute_difference_in_changes_between_members_as_percent_of_their_mean_size": 383.3}, "r²SCAN against HSE06": {"on_each_member's_sign": {"agree": 0, "disagree": 3}, "on_each_pair's_order": {"agree": 0, "disagree": 1, "too_close_to_tell": 2}, "mean_difference": -0.63, "mean_absolute_difference_as_percent_of_the_mean_size": 266.2, "mean_absolute_difference_in_changes_between_members_as_percent_of_their_mean_size": 191.7}}}, {"quantity": "the level +3/+2, in eV over the valence edge of Al₀.₂₅Ga₀.₇₅N", "methods_and_checks": ["Plane-wave PAW DFT, with waves that fade out about a cutoff of 510 eV and end at 561, the one k-point (¼, ¼, ¼) and 0.01 eV of Gaussian smearing. The meta-GGA r²SCAN and the screened hybrid HSE06 each relaxed all the atoms, at a fixed lattice. Each cell is a periodic stack of 200 to 350 atoms or so, and a charge's images are corrected for in a model of layered dielectrics. Each charge has the lowest form that a search found near that site with the charge kept at the defect. Where a level lies outside the stack's gap, one of its charges is only metastable, and may lie several eV over a form that gives its carrier to the bands. A layer's band edges are calculated apart, in the same functional on a k-mesh, and lined up by the potential at its inner atoms. They are the bulk material's, and lack a thin layer's confinement, though a monolayer's are those of the lone sheet. A crystal's have r²SCAN's shift from spin–orbit coupling, which nothing else has, and a glass's lie in the tails of its bands. Against 10 measured levels of dangling bonds at Si and SiC under SiO₂, HSE06 was 0.58 eV off on average (28% of the gap). That failed our check, as it did no better between like cases than predicting no change. On Si its +1/0 levels were on average 0.31 eV too low (28%), and its 0/−1 levels 0.13 eV too high (12%). On SiC those of a C adatom over a second-layer C, which may not be the measured centre, were 2.01 eV too high (62%). On the hollow site, which was tried afterwards, its +1/0 level was 0.43 eV too low (13%), and its 0/−1 level 0.92 eV too high (28%). Against 46 measured levels of main-group defects in bulk crystals, placed in the middle of such stacks' channels, HSE06 gave a value for 43, and was 0.13 eV off on average (7% of the gap). That missed our marks, but beat predicting no change between like cases. Against 24 measured levels of transition metals placed likewise, HSE06 was 0.18 eV off on average (13% of the gap). That passed our check. Against 9 measured levels in insulators, which are less surely assigned, HSE06 gave a value for 7, and was 0.54 eV off on average (8% of the insulator's calculated gap), mostly too low. That missed our marks, but beat predicting no change between like cases. Against 36 measured valence offsets at insulators, HSE06 was 0.73 eV off on average (36% of their size), mostly too low. That missed our marks, but beat predicting no change between like cases. HSE06's isotropic hyperfine couplings were a median of 22% from 9 measured ones. That missed our marks, but beat predicting no change between like cases. On Al₂O₃ on Al₀.₂₅Ga₀.₇₅N(0001): The disorder of so small a cell leaves a built-in field of about 0.6 V/nm in the film, in HSE06, which shifts its levels with depth. The Al₂O₃ has partly ordered, following the crystal, with its O in five planes, so it is no true glass, though its band edges are taken as the glass's."], "members": [{"member": "6.0 Å into the Al₀.₂₅Ga₀.₇₅N from interface 1, the Ga face, (0001), of Al₀.₂₅Ga₀.₇₅N under Al₂O₃ (at Al83, which was bonded to four N)", "note": "In HSE06 these two charges are never the lowest together. In HSE06's charge +4, +3 and +2 a neighbouring N has moved into the vacant site and left its own, which makes another defect. So a level between such a charge and another joins two different defects. ", "HSE06": 1.13, "HISS": 1.45, "TASK": 0.59, "r²SCAN": 0.53}, {"member": "3.4 Å into the Al₀.₂₅Ga₀.₇₅N from interface 1, the Ga face, (0001), of Al₀.₂₅Ga₀.₇₅N under Al₂O₃ (at Al106, which was bonded to four N)", "note": "In HSE06 these two charges are never the lowest together. In HSE06's charge +4, +3 and +2 a neighbouring N has moved into the vacant site and left its own, which makes another defect. So a level between such a charge and another joins two different defects. In charge +4 the atoms ended in different forms in HSE06 and r²SCAN, so part of their difference is one of structure. ", "HSE06": 0.9, "HISS": 1.16, "TASK": 0.76, "r²SCAN": 0.52}, {"member": "0.8 Å into the Al₀.₂₅Ga₀.₇₅N from interface 1, the Ga face, (0001), of Al₀.₂₅Ga₀.₇₅N under Al₂O₃ (at Al143, which was bonded to three N and one O)", "note": "In HSE06's charge +4 and +3 a neighbouring N has moved into the vacant site and left its own, which makes another defect. So a level between such a charge and another joins two different defects. In HSE06 these atoms have left their sites in the clean stack, by up to 2.5 Å: in charge +4 and +3, O225; in charge +2 and +1, N125 and O225. The energies and levels of such a charge include that rearrangement. In charge +2 the atoms ended in different forms in HSE06 and r²SCAN, so part of their difference is one of structure. A cell of twice the area moves HSE06's energy of charge +4 by +0.44 eV, +3 by +0.37 eV, +2 by +0.58 eV and +1 by +0.42 eV, so the values aren't converged to better than that.", "HSE06": 1.45, "HISS": 1.64, "TASK": 1.1, "r²SCAN": 0.95}], "agreement": {"margin": 0.05, "HISS against HSE06": {"on_each_member's_sign": {"agree": 3, "disagree": 0}, "on_each_pair's_order": {"agree": 3, "disagree": 0}, "mean_difference": 0.257, "mean_absolute_difference_as_percent_of_the_mean_size": 22.1, "mean_absolute_difference_in_changes_between_members_as_percent_of_their_mean_size": 23.6}, "TASK against HSE06": {"on_each_member's_sign": {"agree": 3, "disagree": 0}, "on_each_pair's_order": {"agree": 2, "disagree": 1}, "mean_difference": -0.343, "mean_absolute_difference_as_percent_of_the_mean_size": 29.6, "mean_absolute_difference_in_changes_between_members_as_percent_of_their_mean_size": 72.7}, "r²SCAN against HSE06": {"on_each_member's_sign": {"agree": 3, "disagree": 0}, "on_each_pair's_order": {"agree": 2, "disagree": 0, "too_close_to_tell": 1}, "mean_difference": -0.493, "mean_absolute_difference_as_percent_of_the_mean_size": 42.5, "mean_absolute_difference_in_changes_between_members_as_percent_of_their_mean_size": 40.0}}}, {"quantity": "the level +2/+1, in eV over the valence edge of Al₀.₂₅Ga₀.₇₅N", "methods_and_checks": ["Plane-wave PAW DFT, with waves that fade out about a cutoff of 510 eV and end at 561, the one k-point (¼, ¼, ¼) and 0.01 eV of Gaussian smearing. The meta-GGA r²SCAN and the screened hybrid HSE06 each relaxed all the atoms, at a fixed lattice. Each cell is a periodic stack of 200 to 350 atoms or so, and a charge's images are corrected for in a model of layered dielectrics. Each charge has the lowest form that a search found near that site with the charge kept at the defect. Where a level lies outside the stack's gap, one of its charges is only metastable, and may lie several eV over a form that gives its carrier to the bands. A layer's band edges are calculated apart, in the same functional on a k-mesh, and lined up by the potential at its inner atoms. They are the bulk material's, and lack a thin layer's confinement, though a monolayer's are those of the lone sheet. A crystal's have r²SCAN's shift from spin–orbit coupling, which nothing else has, and a glass's lie in the tails of its bands. Against 10 measured levels of dangling bonds at Si and SiC under SiO₂, HSE06 was 0.58 eV off on average (28% of the gap). That failed our check, as it did no better between like cases than predicting no change. On Si its +1/0 levels were on average 0.31 eV too low (28%), and its 0/−1 levels 0.13 eV too high (12%). On SiC those of a C adatom over a second-layer C, which may not be the measured centre, were 2.01 eV too high (62%). On the hollow site, which was tried afterwards, its +1/0 level was 0.43 eV too low (13%), and its 0/−1 level 0.92 eV too high (28%). Against 46 measured levels of main-group defects in bulk crystals, placed in the middle of such stacks' channels, HSE06 gave a value for 43, and was 0.13 eV off on average (7% of the gap). That missed our marks, but beat predicting no change between like cases. Against 24 measured levels of transition metals placed likewise, HSE06 was 0.18 eV off on average (13% of the gap). That passed our check. Against 9 measured levels in insulators, which are less surely assigned, HSE06 gave a value for 7, and was 0.54 eV off on average (8% of the insulator's calculated gap), mostly too low. That missed our marks, but beat predicting no change between like cases. Against 36 measured valence offsets at insulators, HSE06 was 0.73 eV off on average (36% of their size), mostly too low. That missed our marks, but beat predicting no change between like cases. HSE06's isotropic hyperfine couplings were a median of 22% from 9 measured ones. That missed our marks, but beat predicting no change between like cases. On Al₂O₃ on Al₀.₂₅Ga₀.₇₅N(0001): The disorder of so small a cell leaves a built-in field of about 0.6 V/nm in the film, in HSE06, which shifts its levels with depth. The Al₂O₃ has partly ordered, following the crystal, with its O in five planes, so it is no true glass, though its band edges are taken as the glass's."], "members": [{"member": "6.0 Å into the Al₀.₂₅Ga₀.₇₅N from interface 1, the Ga face, (0001), of Al₀.₂₅Ga₀.₇₅N under Al₂O₃ (at Al83, which was bonded to four N)", "note": "In HSE06 these two charges are never the lowest together. In HSE06's charge +4, +3 and +2 a neighbouring N has moved into the vacant site and left its own, which makes another defect. So a level between such a charge and another joins two different defects. ", "HSE06": 1.24, "HISS": 1.02, "TASK": 0.33, "r²SCAN": 0.28}, {"member": "3.4 Å into the Al₀.₂₅Ga₀.₇₅N from interface 1, the Ga face, (0001), of Al₀.₂₅Ga₀.₇₅N under Al₂O₃ (at Al106, which was bonded to four N)", "note": "In HSE06 these two charges are never the lowest together. In HSE06's charge +4, +3 and +2 a neighbouring N has moved into the vacant site and left its own, which makes another defect. So a level between such a charge and another joins two different defects. In charge +4 the atoms ended in different forms in HSE06 and r²SCAN, so part of their difference is one of structure. ", "HSE06": 0.74, "HISS": 0.44, "TASK": -0.18, "r²SCAN": -0.18}, {"member": "0.8 Å into the Al₀.₂₅Ga₀.₇₅N from interface 1, the Ga face, (0001), of Al₀.₂₅Ga₀.₇₅N under Al₂O₃ (at Al143, which was bonded to three N and one O)", "note": "In HSE06's charge +4 and +3 a neighbouring N has moved into the vacant site and left its own, which makes another defect. So a level between such a charge and another joins two different defects. In HSE06 these atoms have left their sites in the clean stack, by up to 2.5 Å: in charge +4 and +3, O225; in charge +2 and +1, N125 and O225. The energies and levels of such a charge include that rearrangement. In charge +2 the atoms ended in different forms in HSE06 and r²SCAN, so part of their difference is one of structure. A cell of twice the area moves HSE06's energy of charge +4 by +0.44 eV, +3 by +0.37 eV, +2 by +0.58 eV and +1 by +0.42 eV, so the values aren't converged to better than that.", "HSE06": 1.71, "HISS": 2.04, "TASK": 1.24, "r²SCAN": 1.13}], "agreement": {"margin": 0.05, "HISS against HSE06": {"on_each_member's_sign": {"agree": 3, "disagree": 0}, "on_each_pair's_order": {"agree": 3, "disagree": 0}, "mean_difference": -0.0633, "mean_absolute_difference_as_percent_of_the_mean_size": 23.0, "mean_absolute_difference_in_changes_between_members_as_percent_of_their_mean_size": 64.9}, "TASK against HSE06": {"on_each_member's_sign": {"agree": 2, "disagree": 1}, "on_each_pair's_order": {"agree": 3, "disagree": 0}, "mean_difference": -0.767, "mean_absolute_difference_as_percent_of_the_mean_size": 62.3, "mean_absolute_difference_in_changes_between_members_as_percent_of_their_mean_size": 46.4}, "r²SCAN against HSE06": {"on_each_member's_sign": {"agree": 2, "disagree": 1}, "on_each_pair's_order": {"agree": 3, "disagree": 0}, "mean_difference": -0.82, "mean_absolute_difference_as_percent_of_the_mean_size": 66.7, "mean_absolute_difference_in_changes_between_members_as_percent_of_their_mean_size": 39.2}}}, {"quantity": "the level +1/0, in eV over the valence edge of Al₀.₂₅Ga₀.₇₅N", "methods_and_checks": ["Plane-wave PAW DFT, with waves that fade out about a cutoff of 510 eV and end at 561, the one k-point (¼, ¼, ¼) and 0.01 eV of Gaussian smearing. The meta-GGA r²SCAN and the screened hybrid HSE06 each relaxed all the atoms, at a fixed lattice. Each cell is a periodic stack of 200 to 350 atoms or so, and a charge's images are corrected for in a model of layered dielectrics. Each charge has the lowest form that a search found near that site with the charge kept at the defect. Where a level lies outside the stack's gap, one of its charges is only metastable, and may lie several eV over a form that gives its carrier to the bands. A layer's band edges are calculated apart, in the same functional on a k-mesh, and lined up by the potential at its inner atoms. They are the bulk material's, and lack a thin layer's confinement, though a monolayer's are those of the lone sheet. A crystal's have r²SCAN's shift from spin–orbit coupling, which nothing else has, and a glass's lie in the tails of its bands. Against 10 measured levels of dangling bonds at Si and SiC under SiO₂, HSE06 was 0.58 eV off on average (28% of the gap). That failed our check, as it did no better between like cases than predicting no change. On Si its +1/0 levels were on average 0.31 eV too low (28%), and its 0/−1 levels 0.13 eV too high (12%). On SiC those of a C adatom over a second-layer C, which may not be the measured centre, were 2.01 eV too high (62%). On the hollow site, which was tried afterwards, its +1/0 level was 0.43 eV too low (13%), and its 0/−1 level 0.92 eV too high (28%). Against 46 measured levels of main-group defects in bulk crystals, placed in the middle of such stacks' channels, HSE06 gave a value for 43, and was 0.13 eV off on average (7% of the gap). That missed our marks, but beat predicting no change between like cases. Against 24 measured levels of transition metals placed likewise, HSE06 was 0.18 eV off on average (13% of the gap). That passed our check. Against 9 measured levels in insulators, which are less surely assigned, HSE06 gave a value for 7, and was 0.54 eV off on average (8% of the insulator's calculated gap), mostly too low. That missed our marks, but beat predicting no change between like cases. Against 36 measured valence offsets at insulators, HSE06 was 0.73 eV off on average (36% of their size), mostly too low. That missed our marks, but beat predicting no change between like cases. HSE06's isotropic hyperfine couplings were a median of 22% from 9 measured ones. That missed our marks, but beat predicting no change between like cases. On Al₂O₃ on Al₀.₂₅Ga₀.₇₅N(0001): The disorder of so small a cell leaves a built-in field of about 0.6 V/nm in the film, in HSE06, which shifts its levels with depth. The Al₂O₃ has partly ordered, following the crystal, with its O in five planes, so it is no true glass, though its band edges are taken as the glass's."], "members": [{"member": "6.0 Å into the Al₀.₂₅Ga₀.₇₅N from interface 1, the Ga face, (0001), of Al₀.₂₅Ga₀.₇₅N under Al₂O₃ (at Al83, which was bonded to four N)", "note": "In HSE06 these two charges are never the lowest together. In HSE06's charge +4, +3 and +2 a neighbouring N has moved into the vacant site and left its own, which makes another defect. So a level between such a charge and another joins two different defects. ", "HSE06": 0.91, "HISS": 1.64, "TASK": 0.21, "r²SCAN": 0.23}, {"member": "3.4 Å into the Al₀.₂₅Ga₀.₇₅N from interface 1, the Ga face, (0001), of Al₀.₂₅Ga₀.₇₅N under Al₂O₃ (at Al106, which was bonded to four N)", "note": "In HSE06's charge +4, +3 and +2 a neighbouring N has moved into the vacant site and left its own, which makes another defect. So a level between such a charge and another joins two different defects. In charge +4 the atoms ended in different forms in HSE06 and r²SCAN, so part of their difference is one of structure. ", "HSE06": 0.85, "HISS": 1.42, "TASK": 0.16, "r²SCAN": 0.18}, {"member": "0.8 Å into the Al₀.₂₅Ga₀.₇₅N from interface 1, the Ga face, (0001), of Al₀.₂₅Ga₀.₇₅N under Al₂O₃ (at Al143, which was bonded to three N and one O)", "note": "In HSE06 these two charges are never the lowest together. In HSE06's charge +4 and +3 a neighbouring N has moved into the vacant site and left its own, which makes another defect. So a level between such a charge and another joins two different defects. In HSE06 these atoms have left their sites in the clean stack, by up to 2.5 Å: in charge +4 and +3, O225; in charge +2 and +1, N125 and O225. The energies and levels of such a charge include that rearrangement. In charge +2 the atoms ended in different forms in HSE06 and r²SCAN, so part of their difference is one of structure. A cell of twice the area moves HSE06's energy of charge +4 by +0.44 eV, +3 by +0.37 eV, +2 by +0.58 eV and +1 by +0.42 eV, so the values aren't converged to better than that.", "HSE06": 2.55, "HISS": 2.68, "TASK": 2.14, "r²SCAN": 1.69}], "agreement": {"margin": 0.05, "HISS against HSE06": {"on_each_member's_sign": {"agree": 3, "disagree": 0}, "on_each_pair's_order": {"agree": 3, "disagree": 0}, "mean_difference": 0.477, "mean_absolute_difference_as_percent_of_the_mean_size": 33.2, "mean_absolute_difference_in_changes_between_members_as_percent_of_their_mean_size": 35.3}, "TASK against HSE06": {"on_each_member's_sign": {"agree": 3, "disagree": 0}, "on_each_pair's_order": {"agree": 2, "disagree": 0, "too_close_to_tell": 1}, "mean_difference": -0.6, "mean_absolute_difference_as_percent_of_the_mean_size": 41.8, "mean_absolute_difference_in_changes_between_members_as_percent_of_their_mean_size": 17.1}, "r²SCAN against HSE06": {"on_each_member's_sign": {"agree": 3, "disagree": 0}, "on_each_pair's_order": {"agree": 2, "disagree": 0, "too_close_to_tell": 1}, "mean_difference": -0.737, "mean_absolute_difference_as_percent_of_the_mean_size": 51.3, "mean_absolute_difference_in_changes_between_members_as_percent_of_their_mean_size": 11.2}}}, {"quantity": "the level 0/−1, in eV over the valence edge of Al₀.₂₅Ga₀.₇₅N", "methods_and_checks": ["Plane-wave PAW DFT, with waves that fade out about a cutoff of 510 eV and end at 561, the one k-point (¼, ¼, ¼) and 0.01 eV of Gaussian smearing. The meta-GGA r²SCAN and the screened hybrid HSE06 each relaxed all the atoms, at a fixed lattice. Each cell is a periodic stack of 200 to 350 atoms or so, and a charge's images are corrected for in a model of layered dielectrics. Each charge has the lowest form that a search found near that site with the charge kept at the defect. Where a level lies outside the stack's gap, one of its charges is only metastable, and may lie several eV over a form that gives its carrier to the bands. A layer's band edges are calculated apart, in the same functional on a k-mesh, and lined up by the potential at its inner atoms. They are the bulk material's, and lack a thin layer's confinement, though a monolayer's are those of the lone sheet. A crystal's have r²SCAN's shift from spin–orbit coupling, which nothing else has, and a glass's lie in the tails of its bands. Against 10 measured levels of dangling bonds at Si and SiC under SiO₂, HSE06 was 0.58 eV off on average (28% of the gap). That failed our check, as it did no better between like cases than predicting no change. On Si its +1/0 levels were on average 0.31 eV too low (28%), and its 0/−1 levels 0.13 eV too high (12%). On SiC those of a C adatom over a second-layer C, which may not be the measured centre, were 2.01 eV too high (62%). On the hollow site, which was tried afterwards, its +1/0 level was 0.43 eV too low (13%), and its 0/−1 level 0.92 eV too high (28%). Against 46 measured levels of main-group defects in bulk crystals, placed in the middle of such stacks' channels, HSE06 gave a value for 43, and was 0.13 eV off on average (7% of the gap). That missed our marks, but beat predicting no change between like cases. Against 24 measured levels of transition metals placed likewise, HSE06 was 0.18 eV off on average (13% of the gap). That passed our check. Against 9 measured levels in insulators, which are less surely assigned, HSE06 gave a value for 7, and was 0.54 eV off on average (8% of the insulator's calculated gap), mostly too low. That missed our marks, but beat predicting no change between like cases. Against 36 measured valence offsets at insulators, HSE06 was 0.73 eV off on average (36% of their size), mostly too low. That missed our marks, but beat predicting no change between like cases. HSE06's isotropic hyperfine couplings were a median of 22% from 9 measured ones. That missed our marks, but beat predicting no change between like cases. On Al₂O₃ on Al₀.₂₅Ga₀.₇₅N(0001): The disorder of so small a cell leaves a built-in field of about 0.6 V/nm in the film, in HSE06, which shifts its levels with depth. The Al₂O₃ has partly ordered, following the crystal, with its O in five planes, so it is no true glass, though its band edges are taken as the glass's."], "members": [{"member": "6.0 Å into the Al₀.₂₅Ga₀.₇₅N from interface 1, the Ga face, (0001), of Al₀.₂₅Ga₀.₇₅N under Al₂O₃ (at Al83, which was bonded to four N)", "note": "In HSE06's charge +4, +3 and +2 a neighbouring N has moved into the vacant site and left its own, which makes another defect. So a level between such a charge and another joins two different defects. ", "HSE06": 1.57, "HISS": 1.84, "TASK": 1.07, "r²SCAN": 1.12}, {"member": "3.4 Å into the Al₀.₂₅Ga₀.₇₅N from interface 1, the Ga face, (0001), of Al₀.₂₅Ga₀.₇₅N under Al₂O₃ (at Al106, which was bonded to four N)", "note": "In HSE06's charge +4, +3 and +2 a neighbouring N has moved into the vacant site and left its own, which makes another defect. So a level between such a charge and another joins two different defects. In charge +4 the atoms ended in different forms in HSE06 and r²SCAN, so part of their difference is one of structure. ", "HSE06": 1.39, "HISS": 1.84, "TASK": 0.86, "r²SCAN": 0.91}, {"member": "0.8 Å into the Al₀.₂₅Ga₀.₇₅N from interface 1, the Ga face, (0001), of Al₀.₂₅Ga₀.₇₅N under Al₂O₃ (at Al143, which was bonded to three N and one O)", "note": "In HSE06 these two charges are never the lowest together. In HSE06's charge +4 and +3 a neighbouring N has moved into the vacant site and left its own, which makes another defect. So a level between such a charge and another joins two different defects. In HSE06 these atoms have left their sites in the clean stack, by up to 2.5 Å: in charge +4 and +3, O225; in charge +2 and +1, N125 and O225. The energies and levels of such a charge include that rearrangement. In charge +2 the atoms ended in different forms in HSE06 and r²SCAN, so part of their difference is one of structure. A cell of twice the area moves HSE06's energy of charge +4 by +0.44 eV, +3 by +0.37 eV, +2 by +0.58 eV and +1 by +0.42 eV, so the values aren't converged to better than that.", "HSE06": 1.14, "HISS": 1.67, "TASK": 0.57, "r²SCAN": 0.56}], "agreement": {"margin": 0.05, "HISS against HSE06": {"on_each_member's_sign": {"agree": 3, "disagree": 0}, "on_each_pair's_order": {"agree": 2, "disagree": 0, "too_close_to_tell": 1}, "mean_difference": 0.417, "mean_absolute_difference_as_percent_of_the_mean_size": 30.5, "mean_absolute_difference_in_changes_between_members_as_percent_of_their_mean_size": 60.5}, "TASK against HSE06": {"on_each_member's_sign": {"agree": 3, "disagree": 0}, "on_each_pair's_order": {"agree": 3, "disagree": 0}, "mean_difference": -0.533, "mean_absolute_difference_as_percent_of_the_mean_size": 39.0, "mean_absolute_difference_in_changes_between_members_as_percent_of_their_mean_size": 16.3}, "r²SCAN against HSE06": {"on_each_member's_sign": {"agree": 3, "disagree": 0}, "on_each_pair's_order": {"agree": 3, "disagree": 0}, "mean_difference": -0.503, "mean_absolute_difference_as_percent_of_the_mean_size": 36.8, "mean_absolute_difference_in_changes_between_members_as_percent_of_their_mean_size": 30.2}}}, {"quantity": "the level −1/−2, in eV over the valence edge of Al₀.₂₅Ga₀.₇₅N", "methods_and_checks": ["Plane-wave PAW DFT, with waves that fade out about a cutoff of 510 eV and end at 561, the one k-point (¼, ¼, ¼) and 0.01 eV of Gaussian smearing. The meta-GGA r²SCAN and the screened hybrid HSE06 each relaxed all the atoms, at a fixed lattice. Each cell is a periodic stack of 200 to 350 atoms or so, and a charge's images are corrected for in a model of layered dielectrics. Each charge has the lowest form that a search found near that site with the charge kept at the defect. Where a level lies outside the stack's gap, one of its charges is only metastable, and may lie several eV over a form that gives its carrier to the bands. A layer's band edges are calculated apart, in the same functional on a k-mesh, and lined up by the potential at its inner atoms. They are the bulk material's, and lack a thin layer's confinement, though a monolayer's are those of the lone sheet. A crystal's have r²SCAN's shift from spin–orbit coupling, which nothing else has, and a glass's lie in the tails of its bands. Against 10 measured levels of dangling bonds at Si and SiC under SiO₂, HSE06 was 0.58 eV off on average (28% of the gap). That failed our check, as it did no better between like cases than predicting no change. On Si its +1/0 levels were on average 0.31 eV too low (28%), and its 0/−1 levels 0.13 eV too high (12%). On SiC those of a C adatom over a second-layer C, which may not be the measured centre, were 2.01 eV too high (62%). On the hollow site, which was tried afterwards, its +1/0 level was 0.43 eV too low (13%), and its 0/−1 level 0.92 eV too high (28%). Against 46 measured levels of main-group defects in bulk crystals, placed in the middle of such stacks' channels, HSE06 gave a value for 43, and was 0.13 eV off on average (7% of the gap). That missed our marks, but beat predicting no change between like cases. Against 24 measured levels of transition metals placed likewise, HSE06 was 0.18 eV off on average (13% of the gap). That passed our check. Against 9 measured levels in insulators, which are less surely assigned, HSE06 gave a value for 7, and was 0.54 eV off on average (8% of the insulator's calculated gap), mostly too low. That missed our marks, but beat predicting no change between like cases. Against 36 measured valence offsets at insulators, HSE06 was 0.73 eV off on average (36% of their size), mostly too low. That missed our marks, but beat predicting no change between like cases. HSE06's isotropic hyperfine couplings were a median of 22% from 9 measured ones. That missed our marks, but beat predicting no change between like cases. On Al₂O₃ on Al₀.₂₅Ga₀.₇₅N(0001): The disorder of so small a cell leaves a built-in field of about 0.6 V/nm in the film, in HSE06, which shifts its levels with depth. The Al₂O₃ has partly ordered, following the crystal, with its O in five planes, so it is no true glass, though its band edges are taken as the glass's."], "members": [{"member": "6.0 Å into the Al₀.₂₅Ga₀.₇₅N from interface 1, the Ga face, (0001), of Al₀.₂₅Ga₀.₇₅N under Al₂O₃ (at Al83, which was bonded to four N)", "note": "In HSE06's charge +4, +3 and +2 a neighbouring N has moved into the vacant site and left its own, which makes another defect. So a level between such a charge and another joins two different defects. ", "HSE06": 2.04, "HISS": 2.51, "TASK": 1.53, "r²SCAN": 1.56}, {"member": "3.4 Å into the Al₀.₂₅Ga₀.₇₅N from interface 1, the Ga face, (0001), of Al₀.₂₅Ga₀.₇₅N under Al₂O₃ (at Al106, which was bonded to four N)", "note": "In HSE06's charge +4, +3 and +2 a neighbouring N has moved into the vacant site and left its own, which makes another defect. So a level between such a charge and another joins two different defects. In charge +4 the atoms ended in different forms in HSE06 and r²SCAN, so part of their difference is one of structure. ", "HSE06": 1.87, "HISS": 2.36, "TASK": 1.34, "r²SCAN": 1.39}, {"member": "0.8 Å into the Al₀.₂₅Ga₀.₇₅N from interface 1, the Ga face, (0001), of Al₀.₂₅Ga₀.₇₅N under Al₂O₃ (at Al143, which was bonded to three N and one O)", "note": "In HSE06's charge +4 and +3 a neighbouring N has moved into the vacant site and left its own, which makes another defect. So a level between such a charge and another joins two different defects. In HSE06 these atoms have left their sites in the clean stack, by up to 2.5 Å: in charge +4 and +3, O225; in charge +2 and +1, N125 and O225. The energies and levels of such a charge include that rearrangement. In charge +2 the atoms ended in different forms in HSE06 and r²SCAN, so part of their difference is one of structure. A cell of twice the area moves HSE06's energy of charge +4 by +0.44 eV, +3 by +0.37 eV, +2 by +0.58 eV and +1 by +0.42 eV, so the values aren't converged to better than that.", "HSE06": 1.86, "HISS": 2.38, "TASK": 1.3, "r²SCAN": 1.34}], "agreement": {"margin": 0.05, "HISS against HSE06": {"on_each_member's_sign": {"agree": 3, "disagree": 0}, "on_each_pair's_order": {"agree": 2, "disagree": 0, "too_close_to_tell": 1}, "mean_difference": 0.493, "mean_absolute_difference_as_percent_of_the_mean_size": 25.6, "mean_absolute_difference_in_changes_between_members_as_percent_of_their_mean_size": 27.8}, "TASK against HSE06": {"on_each_member's_sign": {"agree": 3, "disagree": 0}, "on_each_pair's_order": {"agree": 2, "disagree": 0, "too_close_to_tell": 1}, "mean_difference": -0.533, "mean_absolute_difference_as_percent_of_the_mean_size": 27.7, "mean_absolute_difference_in_changes_between_members_as_percent_of_their_mean_size": 27.8}, "r²SCAN against HSE06": {"on_each_member's_sign": {"agree": 3, "disagree": 0}, "on_each_pair's_order": {"agree": 2, "disagree": 0, "too_close_to_tell": 1}, "mean_difference": -0.493, "mean_absolute_difference_as_percent_of_the_mean_size": 25.6, "mean_absolute_difference_in_changes_between_members_as_percent_of_their_mean_size": 22.2}}}, {"quantity": "the level −2/−3, in eV over the valence edge of Al₀.₂₅Ga₀.₇₅N", "methods_and_checks": ["Plane-wave PAW DFT, with waves that fade out about a cutoff of 510 eV and end at 561, the one k-point (¼, ¼, ¼) and 0.01 eV of Gaussian smearing. The meta-GGA r²SCAN and the screened hybrid HSE06 each relaxed all the atoms, at a fixed lattice. Each cell is a periodic stack of 200 to 350 atoms or so, and a charge's images are corrected for in a model of layered dielectrics. Each charge has the lowest form that a search found near that site with the charge kept at the defect. Where a level lies outside the stack's gap, one of its charges is only metastable, and may lie several eV over a form that gives its carrier to the bands. A layer's band edges are calculated apart, in the same functional on a k-mesh, and lined up by the potential at its inner atoms. They are the bulk material's, and lack a thin layer's confinement, though a monolayer's are those of the lone sheet. A crystal's have r²SCAN's shift from spin–orbit coupling, which nothing else has, and a glass's lie in the tails of its bands. Against 10 measured levels of dangling bonds at Si and SiC under SiO₂, HSE06 was 0.58 eV off on average (28% of the gap). That failed our check, as it did no better between like cases than predicting no change. On Si its +1/0 levels were on average 0.31 eV too low (28%), and its 0/−1 levels 0.13 eV too high (12%). On SiC those of a C adatom over a second-layer C, which may not be the measured centre, were 2.01 eV too high (62%). On the hollow site, which was tried afterwards, its +1/0 level was 0.43 eV too low (13%), and its 0/−1 level 0.92 eV too high (28%). Against 46 measured levels of main-group defects in bulk crystals, placed in the middle of such stacks' channels, HSE06 gave a value for 43, and was 0.13 eV off on average (7% of the gap). That missed our marks, but beat predicting no change between like cases. Against 24 measured levels of transition metals placed likewise, HSE06 was 0.18 eV off on average (13% of the gap). That passed our check. Against 9 measured levels in insulators, which are less surely assigned, HSE06 gave a value for 7, and was 0.54 eV off on average (8% of the insulator's calculated gap), mostly too low. That missed our marks, but beat predicting no change between like cases. Against 36 measured valence offsets at insulators, HSE06 was 0.73 eV off on average (36% of their size), mostly too low. That missed our marks, but beat predicting no change between like cases. HSE06's isotropic hyperfine couplings were a median of 22% from 9 measured ones. That missed our marks, but beat predicting no change between like cases. On Al₂O₃ on Al₀.₂₅Ga₀.₇₅N(0001): The disorder of so small a cell leaves a built-in field of about 0.6 V/nm in the film, in HSE06, which shifts its levels with depth. The Al₂O₃ has partly ordered, following the crystal, with its O in five planes, so it is no true glass, though its band edges are taken as the glass's."], "members": [{"member": "6.0 Å into the Al₀.₂₅Ga₀.₇₅N from interface 1, the Ga face, (0001), of Al₀.₂₅Ga₀.₇₅N under Al₂O₃ (at Al83, which was bonded to four N)", "note": "In HSE06's charge +4, +3 and +2 a neighbouring N has moved into the vacant site and left its own, which makes another defect. So a level between such a charge and another joins two different defects. ", "HSE06": 2.47, "HISS": 2.96, "TASK": 1.98, "r²SCAN": 1.99}, {"member": "3.4 Å into the Al₀.₂₅Ga₀.₇₅N from interface 1, the Ga face, (0001), of Al₀.₂₅Ga₀.₇₅N under Al₂O₃ (at Al106, which was bonded to four N)", "note": "In HSE06's charge +4, +3 and +2 a neighbouring N has moved into the vacant site and left its own, which makes another defect. So a level between such a charge and another joins two different defects. In charge +4 the atoms ended in different forms in HSE06 and r²SCAN, so part of their difference is one of structure. ", "HSE06": 2.49, "HISS": 3.01, "TASK": 2.0, "r²SCAN": 1.99}, {"member": "0.8 Å into the Al₀.₂₅Ga₀.₇₅N from interface 1, the Ga face, (0001), of Al₀.₂₅Ga₀.₇₅N under Al₂O₃ (at Al143, which was bonded to three N and one O)", "note": "In HSE06's charge +4 and +3 a neighbouring N has moved into the vacant site and left its own, which makes another defect. So a level between such a charge and another joins two different defects. In HSE06 these atoms have left their sites in the clean stack, by up to 2.5 Å: in charge +4 and +3, O225; in charge +2 and +1, N125 and O225. The energies and levels of such a charge include that rearrangement. In charge +2 the atoms ended in different forms in HSE06 and r²SCAN, so part of their difference is one of structure. A cell of twice the area moves HSE06's energy of charge +4 by +0.44 eV, +3 by +0.37 eV, +2 by +0.58 eV and +1 by +0.42 eV, so the values aren't converged to better than that.", "HSE06": 2.38, "HISS": 2.9, "TASK": 1.88, "r²SCAN": 1.9}], "agreement": {"margin": 0.05, "HISS against HSE06": {"on_each_member's_sign": {"agree": 3, "disagree": 0}, "on_each_pair's_order": {"agree": 2, "disagree": 0, "too_close_to_tell": 1}, "mean_difference": 0.51, "mean_absolute_difference_as_percent_of_the_mean_size": 20.8, "mean_absolute_difference_in_changes_between_members_as_percent_of_their_mean_size": 27.3}, "TASK against HSE06": {"on_each_member's_sign": {"agree": 3, "disagree": 0}, "on_each_pair's_order": {"agree": 2, "disagree": 0, "too_close_to_tell": 1}, "mean_difference": -0.493, "mean_absolute_difference_as_percent_of_the_mean_size": 20.2, "mean_absolute_difference_in_changes_between_members_as_percent_of_their_mean_size": 9.1}, "r²SCAN against HSE06": {"on_each_member's_sign": {"agree": 3, "disagree": 0}, "on_each_pair's_order": {"agree": 2, "disagree": 0, "too_close_to_tell": 1}, "mean_difference": -0.487, "mean_absolute_difference_as_percent_of_the_mean_size": 19.9, "mean_absolute_difference_in_changes_between_members_as_percent_of_their_mean_size": 18.2}}}, {"quantity": "the formation energy of charge +4, in eV, with atoms exchanged with their elements and the Fermi level at the valence edge of Al₀.₂₅Ga₀.₇₅N", "methods_and_checks": ["Plane-wave PAW DFT, with waves that fade out about a cutoff of 510 eV and end at 561, the one k-point (¼, ¼, ¼) and 0.01 eV of Gaussian smearing. The meta-GGA r²SCAN and the screened hybrid HSE06 each relaxed all the atoms, at a fixed lattice. Each cell is a periodic stack of 200 to 350 atoms or so, and a charge's images are corrected for in a model of layered dielectrics. Each charge has the lowest form that a search found near that site with the charge kept at the defect. Where a level lies outside the stack's gap, one of its charges is only metastable, and may lie several eV over a form that gives its carrier to the bands. A layer's band edges are calculated apart, in the same functional on a k-mesh, and lined up by the potential at its inner atoms. They are the bulk material's, and lack a thin layer's confinement, though a monolayer's are those of the lone sheet. A crystal's have r²SCAN's shift from spin–orbit coupling, which nothing else has, and a glass's lie in the tails of its bands. Against 10 measured levels of dangling bonds at Si and SiC under SiO₂, HSE06 was 0.58 eV off on average (28% of the gap). That failed our check, as it did no better between like cases than predicting no change. On Si its +1/0 levels were on average 0.31 eV too low (28%), and its 0/−1 levels 0.13 eV too high (12%). On SiC those of a C adatom over a second-layer C, which may not be the measured centre, were 2.01 eV too high (62%). On the hollow site, which was tried afterwards, its +1/0 level was 0.43 eV too low (13%), and its 0/−1 level 0.92 eV too high (28%). Against 46 measured levels of main-group defects in bulk crystals, placed in the middle of such stacks' channels, HSE06 gave a value for 43, and was 0.13 eV off on average (7% of the gap). That missed our marks, but beat predicting no change between like cases. Against 24 measured levels of transition metals placed likewise, HSE06 was 0.18 eV off on average (13% of the gap). That passed our check. Against 9 measured levels in insulators, which are less surely assigned, HSE06 gave a value for 7, and was 0.54 eV off on average (8% of the insulator's calculated gap), mostly too low. That missed our marks, but beat predicting no change between like cases. Against 36 measured valence offsets at insulators, HSE06 was 0.73 eV off on average (36% of their size), mostly too low. That missed our marks, but beat predicting no change between like cases. HSE06's isotropic hyperfine couplings were a median of 22% from 9 measured ones. That missed our marks, but beat predicting no change between like cases. On Al₂O₃ on Al₀.₂₅Ga₀.₇₅N(0001): The disorder of so small a cell leaves a built-in field of about 0.6 V/nm in the film, in HSE06, which shifts its levels with depth. The Al₂O₃ has partly ordered, following the crystal, with its O in five planes, so it is no true glass, though its band edges are taken as the glass's."], "members": [{"member": "6.0 Å into the Al₀.₂₅Ga₀.₇₅N from interface 1, the Ga face, (0001), of Al₀.₂₅Ga₀.₇₅N under Al₂O₃ (at Al83, which was bonded to four N)", "note": "In HSE06's charge +4, +3 and +2 a neighbouring N has moved into the vacant site and left its own, which makes another defect. So a level between such a charge and another joins two different defects. ", "HSE06": 6.32, "HISS": 5.43, "r²SCAN": 8.72}, {"member": "3.4 Å into the Al₀.₂₅Ga₀.₇₅N from interface 1, the Ga face, (0001), of Al₀.₂₅Ga₀.₇₅N under Al₂O₃ (at Al106, which was bonded to four N)", "note": "In HSE06's charge +4, +3 and +2 a neighbouring N has moved into the vacant site and left its own, which makes another defect. So a level between such a charge and another joins two different defects. In charge +4 the atoms ended in different forms in HSE06 and r²SCAN, so part of their difference is one of structure. ", "HSE06": 6.77, "HISS": 5.82, "r²SCAN": 9.2}, {"member": "0.8 Å into the Al₀.₂₅Ga₀.₇₅N from interface 1, the Ga face, (0001), of Al₀.₂₅Ga₀.₇₅N under Al₂O₃ (at Al143, which was bonded to three N and one O)", "note": "In HSE06's charge +4 and +3 a neighbouring N has moved into the vacant site and left its own, which makes another defect. So a level between such a charge and another joins two different defects. In HSE06 these atoms have left their sites in the clean stack, by up to 2.5 Å: in charge +4 and +3, O225; in charge +2 and +1, N125 and O225. The energies and levels of such a charge include that rearrangement. In charge +2 the atoms ended in different forms in HSE06 and r²SCAN, so part of their difference is one of structure. A cell of twice the area moves HSE06's energy of charge +4 by +0.44 eV, +3 by +0.37 eV, +2 by +0.58 eV and +1 by +0.42 eV, so the values aren't converged to better than that.", "HSE06": 3.55, "HISS": 2.35, "r²SCAN": 6.03}], "agreement": {"margin": 0.05, "all methods": {"on_each_member's_sign": {"agree": 3, "disagree": 0}, "on_each_pair's_order": {"agree": 3, "disagree": 0}}, "HISS against HSE06": {"on_each_member's_sign": {"agree": 3, "disagree": 0}, "on_each_pair's_order": {"agree": 3, "disagree": 0}, "mean_difference": -1.01, "mean_absolute_difference_as_percent_of_the_mean_size": 18.3, "mean_absolute_difference_in_changes_between_members_as_percent_of_their_mean_size": 9.6}, "r²SCAN against HSE06": {"on_each_member's_sign": {"agree": 3, "disagree": 0}, "on_each_pair's_order": {"agree": 3, "disagree": 0}, "mean_difference": 2.44, "mean_absolute_difference_as_percent_of_the_mean_size": 43.9, "mean_absolute_difference_in_changes_between_members_as_percent_of_their_mean_size": 2.5}}}, {"quantity": "the formation energy of charge +3, in eV, with atoms exchanged with their elements and the Fermi level at the valence edge of Al₀.₂₅Ga₀.₇₅N", "methods_and_checks": ["Plane-wave PAW DFT, with waves that fade out about a cutoff of 510 eV and end at 561, the one k-point (¼, ¼, ¼) and 0.01 eV of Gaussian smearing. The meta-GGA r²SCAN and the screened hybrid HSE06 each relaxed all the atoms, at a fixed lattice. Each cell is a periodic stack of 200 to 350 atoms or so, and a charge's images are corrected for in a model of layered dielectrics. Each charge has the lowest form that a search found near that site with the charge kept at the defect. Where a level lies outside the stack's gap, one of its charges is only metastable, and may lie several eV over a form that gives its carrier to the bands. A layer's band edges are calculated apart, in the same functional on a k-mesh, and lined up by the potential at its inner atoms. They are the bulk material's, and lack a thin layer's confinement, though a monolayer's are those of the lone sheet. A crystal's have r²SCAN's shift from spin–orbit coupling, which nothing else has, and a glass's lie in the tails of its bands. Against 10 measured levels of dangling bonds at Si and SiC under SiO₂, HSE06 was 0.58 eV off on average (28% of the gap). That failed our check, as it did no better between like cases than predicting no change. On Si its +1/0 levels were on average 0.31 eV too low (28%), and its 0/−1 levels 0.13 eV too high (12%). On SiC those of a C adatom over a second-layer C, which may not be the measured centre, were 2.01 eV too high (62%). On the hollow site, which was tried afterwards, its +1/0 level was 0.43 eV too low (13%), and its 0/−1 level 0.92 eV too high (28%). Against 46 measured levels of main-group defects in bulk crystals, placed in the middle of such stacks' channels, HSE06 gave a value for 43, and was 0.13 eV off on average (7% of the gap). That missed our marks, but beat predicting no change between like cases. Against 24 measured levels of transition metals placed likewise, HSE06 was 0.18 eV off on average (13% of the gap). That passed our check. Against 9 measured levels in insulators, which are less surely assigned, HSE06 gave a value for 7, and was 0.54 eV off on average (8% of the insulator's calculated gap), mostly too low. That missed our marks, but beat predicting no change between like cases. Against 36 measured valence offsets at insulators, HSE06 was 0.73 eV off on average (36% of their size), mostly too low. That missed our marks, but beat predicting no change between like cases. HSE06's isotropic hyperfine couplings were a median of 22% from 9 measured ones. That missed our marks, but beat predicting no change between like cases. On Al₂O₃ on Al₀.₂₅Ga₀.₇₅N(0001): The disorder of so small a cell leaves a built-in field of about 0.6 V/nm in the film, in HSE06, which shifts its levels with depth. The Al₂O₃ has partly ordered, following the crystal, with its O in five planes, so it is no true glass, though its band edges are taken as the glass's."], "members": [{"member": "6.0 Å into the Al₀.₂₅Ga₀.₇₅N from interface 1, the Ga face, (0001), of Al₀.₂₅Ga₀.₇₅N under Al₂O₃ (at Al83, which was bonded to four N)", "note": "In HSE06's charge +4, +3 and +2 a neighbouring N has moved into the vacant site and left its own, which makes another defect. So a level between such a charge and another joins two different defects. ", "HSE06": 6.48, "HISS": 6.04, "r²SCAN": 8.37}, {"member": "3.4 Å into the Al₀.₂₅Ga₀.₇₅N from interface 1, the Ga face, (0001), of Al₀.₂₅Ga₀.₇₅N under Al₂O₃ (at Al106, which was bonded to four N)", "note": "In HSE06's charge +4, +3 and +2 a neighbouring N has moved into the vacant site and left its own, which makes another defect. So a level between such a charge and another joins two different defects. In charge +4 the atoms ended in different forms in HSE06 and r²SCAN, so part of their difference is one of structure. ", "HSE06": 7.05, "HISS": 6.66, "r²SCAN": 8.73}, {"member": "0.8 Å into the Al₀.₂₅Ga₀.₇₅N from interface 1, the Ga face, (0001), of Al₀.₂₅Ga₀.₇₅N under Al₂O₃ (at Al143, which was bonded to three N and one O)", "note": "In HSE06's charge +4 and +3 a neighbouring N has moved into the vacant site and left its own, which makes another defect. So a level between such a charge and another joins two different defects. In HSE06 these atoms have left their sites in the clean stack, by up to 2.5 Å: in charge +4 and +3, O225; in charge +2 and +1, N125 and O225. The energies and levels of such a charge include that rearrangement. In charge +2 the atoms ended in different forms in HSE06 and r²SCAN, so part of their difference is one of structure. A cell of twice the area moves HSE06's energy of charge +4 by +0.44 eV, +3 by +0.37 eV, +2 by +0.58 eV and +1 by +0.42 eV, so the values aren't converged to better than that.", "HSE06": 3.82, "HISS": 3.19, "r²SCAN": 5.68}], "agreement": {"margin": 0.05, "all methods": {"on_each_member's_sign": {"agree": 3, "disagree": 0}, "on_each_pair's_order": {"agree": 3, "disagree": 0}}, "HISS against HSE06": {"on_each_member's_sign": {"agree": 3, "disagree": 0}, "on_each_pair's_order": {"agree": 3, "disagree": 0}, "mean_difference": -0.487, "mean_absolute_difference_as_percent_of_the_mean_size": 8.4, "mean_absolute_difference_in_changes_between_members_as_percent_of_their_mean_size": 7.4}, "r²SCAN against HSE06": {"on_each_member's_sign": {"agree": 3, "disagree": 0}, "on_each_pair's_order": {"agree": 3, "disagree": 0}, "mean_difference": 1.81, "mean_absolute_difference_as_percent_of_the_mean_size": 31.3, "mean_absolute_difference_in_changes_between_members_as_percent_of_their_mean_size": 6.5}}}, {"quantity": "the formation energy of charge +2, in eV, with atoms exchanged with their elements and the Fermi level at the valence edge of Al₀.₂₅Ga₀.₇₅N", "methods_and_checks": ["Plane-wave PAW DFT, with waves that fade out about a cutoff of 510 eV and end at 561, the one k-point (¼, ¼, ¼) and 0.01 eV of Gaussian smearing. The meta-GGA r²SCAN and the screened hybrid HSE06 each relaxed all the atoms, at a fixed lattice. Each cell is a periodic stack of 200 to 350 atoms or so, and a charge's images are corrected for in a model of layered dielectrics. Each charge has the lowest form that a search found near that site with the charge kept at the defect. Where a level lies outside the stack's gap, one of its charges is only metastable, and may lie several eV over a form that gives its carrier to the bands. A layer's band edges are calculated apart, in the same functional on a k-mesh, and lined up by the potential at its inner atoms. They are the bulk material's, and lack a thin layer's confinement, though a monolayer's are those of the lone sheet. A crystal's have r²SCAN's shift from spin–orbit coupling, which nothing else has, and a glass's lie in the tails of its bands. Against 10 measured levels of dangling bonds at Si and SiC under SiO₂, HSE06 was 0.58 eV off on average (28% of the gap). That failed our check, as it did no better between like cases than predicting no change. On Si its +1/0 levels were on average 0.31 eV too low (28%), and its 0/−1 levels 0.13 eV too high (12%). On SiC those of a C adatom over a second-layer C, which may not be the measured centre, were 2.01 eV too high (62%). On the hollow site, which was tried afterwards, its +1/0 level was 0.43 eV too low (13%), and its 0/−1 level 0.92 eV too high (28%). Against 46 measured levels of main-group defects in bulk crystals, placed in the middle of such stacks' channels, HSE06 gave a value for 43, and was 0.13 eV off on average (7% of the gap). That missed our marks, but beat predicting no change between like cases. Against 24 measured levels of transition metals placed likewise, HSE06 was 0.18 eV off on average (13% of the gap). That passed our check. Against 9 measured levels in insulators, which are less surely assigned, HSE06 gave a value for 7, and was 0.54 eV off on average (8% of the insulator's calculated gap), mostly too low. That missed our marks, but beat predicting no change between like cases. Against 36 measured valence offsets at insulators, HSE06 was 0.73 eV off on average (36% of their size), mostly too low. That missed our marks, but beat predicting no change between like cases. HSE06's isotropic hyperfine couplings were a median of 22% from 9 measured ones. That missed our marks, but beat predicting no change between like cases. On Al₂O₃ on Al₀.₂₅Ga₀.₇₅N(0001): The disorder of so small a cell leaves a built-in field of about 0.6 V/nm in the film, in HSE06, which shifts its levels with depth. The Al₂O₃ has partly ordered, following the crystal, with its O in five planes, so it is no true glass, though its band edges are taken as the glass's."], "members": [{"member": "6.0 Å into the Al₀.₂₅Ga₀.₇₅N from interface 1, the Ga face, (0001), of Al₀.₂₅Ga₀.₇₅N under Al₂O₃ (at Al83, which was bonded to four N)", "note": "In HSE06's charge +4, +3 and +2 a neighbouring N has moved into the vacant site and left its own, which makes another defect. So a level between such a charge and another joins two different defects. ", "HSE06": 7.61, "HISS": 7.49, "r²SCAN": 8.9}, {"member": "3.4 Å into the Al₀.₂₅Ga₀.₇₅N from interface 1, the Ga face, (0001), of Al₀.₂₅Ga₀.₇₅N under Al₂O₃ (at Al106, which was bonded to four N)", "note": "In HSE06's charge +4, +3 and +2 a neighbouring N has moved into the vacant site and left its own, which makes another defect. So a level between such a charge and another joins two different defects. In charge +4 the atoms ended in different forms in HSE06 and r²SCAN, so part of their difference is one of structure. ", "HSE06": 7.96, "HISS": 7.83, "r²SCAN": 9.25}, {"member": "0.8 Å into the Al₀.₂₅Ga₀.₇₅N from interface 1, the Ga face, (0001), of Al₀.₂₅Ga₀.₇₅N under Al₂O₃ (at Al143, which was bonded to three N and one O)", "note": "In HSE06's charge +4 and +3 a neighbouring N has moved into the vacant site and left its own, which makes another defect. So a level between such a charge and another joins two different defects. In HSE06 these atoms have left their sites in the clean stack, by up to 2.5 Å: in charge +4 and +3, O225; in charge +2 and +1, N125 and O225. The energies and levels of such a charge include that rearrangement. In charge +2 the atoms ended in different forms in HSE06 and r²SCAN, so part of their difference is one of structure. A cell of twice the area moves HSE06's energy of charge +4 by +0.44 eV, +3 by +0.37 eV, +2 by +0.58 eV and +1 by +0.42 eV, so the values aren't converged to better than that.", "HSE06": 5.27, "HISS": 4.83, "r²SCAN": 6.63}], "agreement": {"margin": 0.05, "all methods": {"on_each_member's_sign": {"agree": 3, "disagree": 0}, "on_each_pair's_order": {"agree": 3, "disagree": 0}}, "HISS against HSE06": {"on_each_member's_sign": {"agree": 3, "disagree": 0}, "on_each_pair's_order": {"agree": 3, "disagree": 0}, "mean_difference": -0.23, "mean_absolute_difference_as_percent_of_the_mean_size": 3.3, "mean_absolute_difference_in_changes_between_members_as_percent_of_their_mean_size": 11.9}, "r²SCAN against HSE06": {"on_each_member's_sign": {"agree": 3, "disagree": 0}, "on_each_pair's_order": {"agree": 3, "disagree": 0}, "mean_difference": 1.31, "mean_absolute_difference_as_percent_of_the_mean_size": 18.9, "mean_absolute_difference_in_changes_between_members_as_percent_of_their_mean_size": 2.6}}}, {"quantity": "the formation energy of charge +1, in eV, with atoms exchanged with their elements and the Fermi level at the valence edge of Al₀.₂₅Ga₀.₇₅N", "methods_and_checks": ["Plane-wave PAW DFT, with waves that fade out about a cutoff of 510 eV and end at 561, the one k-point (¼, ¼, ¼) and 0.01 eV of Gaussian smearing. The meta-GGA r²SCAN and the screened hybrid HSE06 each relaxed all the atoms, at a fixed lattice. Each cell is a periodic stack of 200 to 350 atoms or so, and a charge's images are corrected for in a model of layered dielectrics. Each charge has the lowest form that a search found near that site with the charge kept at the defect. Where a level lies outside the stack's gap, one of its charges is only metastable, and may lie several eV over a form that gives its carrier to the bands. A layer's band edges are calculated apart, in the same functional on a k-mesh, and lined up by the potential at its inner atoms. They are the bulk material's, and lack a thin layer's confinement, though a monolayer's are those of the lone sheet. A crystal's have r²SCAN's shift from spin–orbit coupling, which nothing else has, and a glass's lie in the tails of its bands. Against 10 measured levels of dangling bonds at Si and SiC under SiO₂, HSE06 was 0.58 eV off on average (28% of the gap). That failed our check, as it did no better between like cases than predicting no change. On Si its +1/0 levels were on average 0.31 eV too low (28%), and its 0/−1 levels 0.13 eV too high (12%). On SiC those of a C adatom over a second-layer C, which may not be the measured centre, were 2.01 eV too high (62%). On the hollow site, which was tried afterwards, its +1/0 level was 0.43 eV too low (13%), and its 0/−1 level 0.92 eV too high (28%). Against 46 measured levels of main-group defects in bulk crystals, placed in the middle of such stacks' channels, HSE06 gave a value for 43, and was 0.13 eV off on average (7% of the gap). That missed our marks, but beat predicting no change between like cases. Against 24 measured levels of transition metals placed likewise, HSE06 was 0.18 eV off on average (13% of the gap). That passed our check. Against 9 measured levels in insulators, which are less surely assigned, HSE06 gave a value for 7, and was 0.54 eV off on average (8% of the insulator's calculated gap), mostly too low. That missed our marks, but beat predicting no change between like cases. Against 36 measured valence offsets at insulators, HSE06 was 0.73 eV off on average (36% of their size), mostly too low. That missed our marks, but beat predicting no change between like cases. HSE06's isotropic hyperfine couplings were a median of 22% from 9 measured ones. That missed our marks, but beat predicting no change between like cases. On Al₂O₃ on Al₀.₂₅Ga₀.₇₅N(0001): The disorder of so small a cell leaves a built-in field of about 0.6 V/nm in the film, in HSE06, which shifts its levels with depth. The Al₂O₃ has partly ordered, following the crystal, with its O in five planes, so it is no true glass, though its band edges are taken as the glass's."], "members": [{"member": "6.0 Å into the Al₀.₂₅Ga₀.₇₅N from interface 1, the Ga face, (0001), of Al₀.₂₅Ga₀.₇₅N under Al₂O₃ (at Al83, which was bonded to four N)", "note": "In HSE06's charge +4, +3 and +2 a neighbouring N has moved into the vacant site and left its own, which makes another defect. So a level between such a charge and another joins two different defects. ", "HSE06": 8.85, "HISS": 8.51, "r²SCAN": 9.18}, {"member": "3.4 Å into the Al₀.₂₅Ga₀.₇₅N from interface 1, the Ga face, (0001), of Al₀.₂₅Ga₀.₇₅N under Al₂O₃ (at Al106, which was bonded to four N)", "note": "In HSE06's charge +4, +3 and +2 a neighbouring N has moved into the vacant site and left its own, which makes another defect. So a level between such a charge and another joins two different defects. In charge +4 the atoms ended in different forms in HSE06 and r²SCAN, so part of their difference is one of structure. ", "HSE06": 8.69, "HISS": 8.27, "r²SCAN": 9.07}, {"member": "0.8 Å into the Al₀.₂₅Ga₀.₇₅N from interface 1, the Ga face, (0001), of Al₀.₂₅Ga₀.₇₅N under Al₂O₃ (at Al143, which was bonded to three N and one O)", "note": "In HSE06's charge +4 and +3 a neighbouring N has moved into the vacant site and left its own, which makes another defect. So a level between such a charge and another joins two different defects. In HSE06 these atoms have left their sites in the clean stack, by up to 2.5 Å: in charge +4 and +3, O225; in charge +2 and +1, N125 and O225. The energies and levels of such a charge include that rearrangement. In charge +2 the atoms ended in different forms in HSE06 and r²SCAN, so part of their difference is one of structure. A cell of twice the area moves HSE06's energy of charge +4 by +0.44 eV, +3 by +0.37 eV, +2 by +0.58 eV and +1 by +0.42 eV, so the values aren't converged to better than that.", "HSE06": 6.98, "HISS": 6.87, "r²SCAN": 7.77}], "agreement": {"margin": 0.05, "all methods": {"on_each_member's_sign": {"agree": 3, "disagree": 0}, "on_each_pair's_order": {"agree": 3, "disagree": 0}}, "HISS against HSE06": {"on_each_member's_sign": {"agree": 3, "disagree": 0}, "on_each_pair's_order": {"agree": 3, "disagree": 0}, "mean_difference": -0.29, "mean_absolute_difference_as_percent_of_the_mean_size": 3.5, "mean_absolute_difference_in_changes_between_members_as_percent_of_their_mean_size": 16.6}, "r²SCAN against HSE06": {"on_each_member's_sign": {"agree": 3, "disagree": 0}, "on_each_pair's_order": {"agree": 3, "disagree": 0}, "mean_difference": 0.5, "mean_absolute_difference_as_percent_of_the_mean_size": 6.1, "mean_absolute_difference_in_changes_between_members_as_percent_of_their_mean_size": 24.6}}}, {"quantity": "the formation energy of charge 0, in eV, with atoms exchanged with their elements", "methods_and_checks": ["Plane-wave PAW DFT, with waves that fade out about a cutoff of 510 eV and end at 561, the one k-point (¼, ¼, ¼) and 0.01 eV of Gaussian smearing. The meta-GGA r²SCAN and the screened hybrid HSE06 each relaxed all the atoms, at a fixed lattice. Each cell is a periodic stack of 200 to 350 atoms or so, and a charge's images are corrected for in a model of layered dielectrics. Each charge has the lowest form that a search found near that site with the charge kept at the defect. Where a level lies outside the stack's gap, one of its charges is only metastable, and may lie several eV over a form that gives its carrier to the bands. A layer's band edges are calculated apart, in the same functional on a k-mesh, and lined up by the potential at its inner atoms. They are the bulk material's, and lack a thin layer's confinement, though a monolayer's are those of the lone sheet. A crystal's have r²SCAN's shift from spin–orbit coupling, which nothing else has, and a glass's lie in the tails of its bands. Against 10 measured levels of dangling bonds at Si and SiC under SiO₂, HSE06 was 0.58 eV off on average (28% of the gap). That failed our check, as it did no better between like cases than predicting no change. On Si its +1/0 levels were on average 0.31 eV too low (28%), and its 0/−1 levels 0.13 eV too high (12%). On SiC those of a C adatom over a second-layer C, which may not be the measured centre, were 2.01 eV too high (62%). On the hollow site, which was tried afterwards, its +1/0 level was 0.43 eV too low (13%), and its 0/−1 level 0.92 eV too high (28%). Against 46 measured levels of main-group defects in bulk crystals, placed in the middle of such stacks' channels, HSE06 gave a value for 43, and was 0.13 eV off on average (7% of the gap). That missed our marks, but beat predicting no change between like cases. Against 24 measured levels of transition metals placed likewise, HSE06 was 0.18 eV off on average (13% of the gap). That passed our check. Against 9 measured levels in insulators, which are less surely assigned, HSE06 gave a value for 7, and was 0.54 eV off on average (8% of the insulator's calculated gap), mostly too low. That missed our marks, but beat predicting no change between like cases. Against 36 measured valence offsets at insulators, HSE06 was 0.73 eV off on average (36% of their size), mostly too low. That missed our marks, but beat predicting no change between like cases. HSE06's isotropic hyperfine couplings were a median of 22% from 9 measured ones. That missed our marks, but beat predicting no change between like cases. On Al₂O₃ on Al₀.₂₅Ga₀.₇₅N(0001): The disorder of so small a cell leaves a built-in field of about 0.6 V/nm in the film, in HSE06, which shifts its levels with depth. The Al₂O₃ has partly ordered, following the crystal, with its O in five planes, so it is no true glass, though its band edges are taken as the glass's."], "members": [{"member": "6.0 Å into the Al₀.₂₅Ga₀.₇₅N from interface 1, the Ga face, (0001), of Al₀.₂₅Ga₀.₇₅N under Al₂O₃ (at Al83, which was bonded to four N)", "note": "In HSE06's charge +4, +3 and +2 a neighbouring N has moved into the vacant site and left its own, which makes another defect. So a level between such a charge and another joins two different defects. ", "HSE06": 9.76, "HISS": 10.15, "r²SCAN": 9.41}, {"member": "3.4 Å into the Al₀.₂₅Ga₀.₇₅N from interface 1, the Ga face, (0001), of Al₀.₂₅Ga₀.₇₅N under Al₂O₃ (at Al106, which was bonded to four N)", "note": "In HSE06's charge +4, +3 and +2 a neighbouring N has moved into the vacant site and left its own, which makes another defect. So a level between such a charge and another joins two different defects. In charge +4 the atoms ended in different forms in HSE06 and r²SCAN, so part of their difference is one of structure. ", "HSE06": 9.54, "HISS": 9.69, "r²SCAN": 9.25}, {"member": "0.8 Å into the Al₀.₂₅Ga₀.₇₅N from interface 1, the Ga face, (0001), of Al₀.₂₅Ga₀.₇₅N under Al₂O₃ (at Al143, which was bonded to three N and one O)", "note": "In HSE06's charge +4 and +3 a neighbouring N has moved into the vacant site and left its own, which makes another defect. So a level between such a charge and another joins two different defects. In HSE06 these atoms have left their sites in the clean stack, by up to 2.5 Å: in charge +4 and +3, O225; in charge +2 and +1, N125 and O225. The energies and levels of such a charge include that rearrangement. In charge +2 the atoms ended in different forms in HSE06 and r²SCAN, so part of their difference is one of structure. A cell of twice the area moves HSE06's energy of charge +4 by +0.44 eV, +3 by +0.37 eV, +2 by +0.58 eV and +1 by +0.42 eV, so the values aren't converged to better than that.", "HSE06": 9.53, "HISS": 9.55, "r²SCAN": 9.46}], "agreement": {"margin": 0.05, "all methods": {"on_each_member's_sign": {"agree": 3, "disagree": 0}, "on_each_pair's_order": {"agree": 1, "disagree": 1, "too_close_to_tell": 1}}, "HISS against HSE06": {"on_each_member's_sign": {"agree": 3, "disagree": 0}, "on_each_pair's_order": {"agree": 2, "disagree": 0, "too_close_to_tell": 1}, "mean_difference": 0.187, "mean_absolute_difference_as_percent_of_the_mean_size": 1.9, "mean_absolute_difference_in_changes_between_members_as_percent_of_their_mean_size": 160.9}, "r²SCAN against HSE06": {"on_each_member's_sign": {"agree": 3, "disagree": 0}, "on_each_pair's_order": {"agree": 1, "disagree": 0, "too_close_to_tell": 2}, "mean_difference": -0.237, "mean_absolute_difference_as_percent_of_the_mean_size": 2.5, "mean_absolute_difference_in_changes_between_members_as_percent_of_their_mean_size": 121.7}}}, {"quantity": "the formation energy of charge −1, in eV, with atoms exchanged with their elements and the Fermi level at the valence edge of Al₀.₂₅Ga₀.₇₅N", "methods_and_checks": ["Plane-wave PAW DFT, with waves that fade out about a cutoff of 510 eV and end at 561, the one k-point (¼, ¼, ¼) and 0.01 eV of Gaussian smearing. The meta-GGA r²SCAN and the screened hybrid HSE06 each relaxed all the atoms, at a fixed lattice. Each cell is a periodic stack of 200 to 350 atoms or so, and a charge's images are corrected for in a model of layered dielectrics. Each charge has the lowest form that a search found near that site with the charge kept at the defect. Where a level lies outside the stack's gap, one of its charges is only metastable, and may lie several eV over a form that gives its carrier to the bands. A layer's band edges are calculated apart, in the same functional on a k-mesh, and lined up by the potential at its inner atoms. They are the bulk material's, and lack a thin layer's confinement, though a monolayer's are those of the lone sheet. A crystal's have r²SCAN's shift from spin–orbit coupling, which nothing else has, and a glass's lie in the tails of its bands. Against 10 measured levels of dangling bonds at Si and SiC under SiO₂, HSE06 was 0.58 eV off on average (28% of the gap). That failed our check, as it did no better between like cases than predicting no change. On Si its +1/0 levels were on average 0.31 eV too low (28%), and its 0/−1 levels 0.13 eV too high (12%). On SiC those of a C adatom over a second-layer C, which may not be the measured centre, were 2.01 eV too high (62%). On the hollow site, which was tried afterwards, its +1/0 level was 0.43 eV too low (13%), and its 0/−1 level 0.92 eV too high (28%). Against 46 measured levels of main-group defects in bulk crystals, placed in the middle of such stacks' channels, HSE06 gave a value for 43, and was 0.13 eV off on average (7% of the gap). That missed our marks, but beat predicting no change between like cases. Against 24 measured levels of transition metals placed likewise, HSE06 was 0.18 eV off on average (13% of the gap). That passed our check. Against 9 measured levels in insulators, which are less surely assigned, HSE06 gave a value for 7, and was 0.54 eV off on average (8% of the insulator's calculated gap), mostly too low. That missed our marks, but beat predicting no change between like cases. Against 36 measured valence offsets at insulators, HSE06 was 0.73 eV off on average (36% of their size), mostly too low. That missed our marks, but beat predicting no change between like cases. HSE06's isotropic hyperfine couplings were a median of 22% from 9 measured ones. That missed our marks, but beat predicting no change between like cases. On Al₂O₃ on Al₀.₂₅Ga₀.₇₅N(0001): The disorder of so small a cell leaves a built-in field of about 0.6 V/nm in the film, in HSE06, which shifts its levels with depth. The Al₂O₃ has partly ordered, following the crystal, with its O in five planes, so it is no true glass, though its band edges are taken as the glass's."], "members": [{"member": "6.0 Å into the Al₀.₂₅Ga₀.₇₅N from interface 1, the Ga face, (0001), of Al₀.₂₅Ga₀.₇₅N under Al₂O₃ (at Al83, which was bonded to four N)", "note": "In HSE06's charge +4, +3 and +2 a neighbouring N has moved into the vacant site and left its own, which makes another defect. So a level between such a charge and another joins two different defects. ", "HSE06": 11.33, "HISS": 11.99, "r²SCAN": 10.52}, {"member": "3.4 Å into the Al₀.₂₅Ga₀.₇₅N from interface 1, the Ga face, (0001), of Al₀.₂₅Ga₀.₇₅N under Al₂O₃ (at Al106, which was bonded to four N)", "note": "In HSE06's charge +4, +3 and +2 a neighbouring N has moved into the vacant site and left its own, which makes another defect. So a level between such a charge and another joins two different defects. In charge +4 the atoms ended in different forms in HSE06 and r²SCAN, so part of their difference is one of structure. ", "HSE06": 10.93, "HISS": 11.53, "r²SCAN": 10.16}, {"member": "0.8 Å into the Al₀.₂₅Ga₀.₇₅N from interface 1, the Ga face, (0001), of Al₀.₂₅Ga₀.₇₅N under Al₂O₃ (at Al143, which was bonded to three N and one O)", "note": "In HSE06's charge +4 and +3 a neighbouring N has moved into the vacant site and left its own, which makes another defect. So a level between such a charge and another joins two different defects. In HSE06 these atoms have left their sites in the clean stack, by up to 2.5 Å: in charge +4 and +3, O225; in charge +2 and +1, N125 and O225. The energies and levels of such a charge include that rearrangement. In charge +2 the atoms ended in different forms in HSE06 and r²SCAN, so part of their difference is one of structure. A cell of twice the area moves HSE06's energy of charge +4 by +0.44 eV, +3 by +0.37 eV, +2 by +0.58 eV and +1 by +0.42 eV, so the values aren't converged to better than that.", "HSE06": 10.67, "HISS": 11.22, "r²SCAN": 10.02}], "agreement": {"margin": 0.05, "all methods": {"on_each_member's_sign": {"agree": 3, "disagree": 0}, "on_each_pair's_order": {"agree": 3, "disagree": 0}}, "HISS against HSE06": {"on_each_member's_sign": {"agree": 3, "disagree": 0}, "on_each_pair's_order": {"agree": 3, "disagree": 0}, "mean_difference": 0.603, "mean_absolute_difference_as_percent_of_the_mean_size": 5.5, "mean_absolute_difference_in_changes_between_members_as_percent_of_their_mean_size": 16.7}, "r²SCAN against HSE06": {"on_each_member's_sign": {"agree": 3, "disagree": 0}, "on_each_pair's_order": {"agree": 3, "disagree": 0}, "mean_difference": -0.743, "mean_absolute_difference_as_percent_of_the_mean_size": 6.8, "mean_absolute_difference_in_changes_between_members_as_percent_of_their_mean_size": 24.2}}}, {"quantity": "the formation energy of charge −2, in eV, with atoms exchanged with their elements and the Fermi level at the valence edge of Al₀.₂₅Ga₀.₇₅N", "methods_and_checks": ["Plane-wave PAW DFT, with waves that fade out about a cutoff of 510 eV and end at 561, the one k-point (¼, ¼, ¼) and 0.01 eV of Gaussian smearing. The meta-GGA r²SCAN and the screened hybrid HSE06 each relaxed all the atoms, at a fixed lattice. Each cell is a periodic stack of 200 to 350 atoms or so, and a charge's images are corrected for in a model of layered dielectrics. Each charge has the lowest form that a search found near that site with the charge kept at the defect. Where a level lies outside the stack's gap, one of its charges is only metastable, and may lie several eV over a form that gives its carrier to the bands. A layer's band edges are calculated apart, in the same functional on a k-mesh, and lined up by the potential at its inner atoms. They are the bulk material's, and lack a thin layer's confinement, though a monolayer's are those of the lone sheet. A crystal's have r²SCAN's shift from spin–orbit coupling, which nothing else has, and a glass's lie in the tails of its bands. Against 10 measured levels of dangling bonds at Si and SiC under SiO₂, HSE06 was 0.58 eV off on average (28% of the gap). That failed our check, as it did no better between like cases than predicting no change. On Si its +1/0 levels were on average 0.31 eV too low (28%), and its 0/−1 levels 0.13 eV too high (12%). On SiC those of a C adatom over a second-layer C, which may not be the measured centre, were 2.01 eV too high (62%). On the hollow site, which was tried afterwards, its +1/0 level was 0.43 eV too low (13%), and its 0/−1 level 0.92 eV too high (28%). Against 46 measured levels of main-group defects in bulk crystals, placed in the middle of such stacks' channels, HSE06 gave a value for 43, and was 0.13 eV off on average (7% of the gap). That missed our marks, but beat predicting no change between like cases. Against 24 measured levels of transition metals placed likewise, HSE06 was 0.18 eV off on average (13% of the gap). That passed our check. Against 9 measured levels in insulators, which are less surely assigned, HSE06 gave a value for 7, and was 0.54 eV off on average (8% of the insulator's calculated gap), mostly too low. That missed our marks, but beat predicting no change between like cases. Against 36 measured valence offsets at insulators, HSE06 was 0.73 eV off on average (36% of their size), mostly too low. That missed our marks, but beat predicting no change between like cases. HSE06's isotropic hyperfine couplings were a median of 22% from 9 measured ones. That missed our marks, but beat predicting no change between like cases. On Al₂O₃ on Al₀.₂₅Ga₀.₇₅N(0001): The disorder of so small a cell leaves a built-in field of about 0.6 V/nm in the film, in HSE06, which shifts its levels with depth. The Al₂O₃ has partly ordered, following the crystal, with its O in five planes, so it is no true glass, though its band edges are taken as the glass's."], "members": [{"member": "6.0 Å into the Al₀.₂₅Ga₀.₇₅N from interface 1, the Ga face, (0001), of Al₀.₂₅Ga₀.₇₅N under Al₂O₃ (at Al83, which was bonded to four N)", "note": "In HSE06's charge +4, +3 and +2 a neighbouring N has moved into the vacant site and left its own, which makes another defect. So a level between such a charge and another joins two different defects. ", "HSE06": 13.37, "HISS": 14.51, "r²SCAN": 12.08}, {"member": "3.4 Å into the Al₀.₂₅Ga₀.₇₅N from interface 1, the Ga face, (0001), of Al₀.₂₅Ga₀.₇₅N under Al₂O₃ (at Al106, which was bonded to four N)", "note": "In HSE06's charge +4, +3 and +2 a neighbouring N has moved into the vacant site and left its own, which makes another defect. So a level between such a charge and another joins two different defects. In charge +4 the atoms ended in different forms in HSE06 and r²SCAN, so part of their difference is one of structure. ", "HSE06": 12.8, "HISS": 13.9, "r²SCAN": 11.55}, {"member": "0.8 Å into the Al₀.₂₅Ga₀.₇₅N from interface 1, the Ga face, (0001), of Al₀.₂₅Ga₀.₇₅N under Al₂O₃ (at Al143, which was bonded to three N and one O)", "note": "In HSE06's charge +4 and +3 a neighbouring N has moved into the vacant site and left its own, which makes another defect. So a level between such a charge and another joins two different defects. In HSE06 these atoms have left their sites in the clean stack, by up to 2.5 Å: in charge +4 and +3, O225; in charge +2 and +1, N125 and O225. The energies and levels of such a charge include that rearrangement. In charge +2 the atoms ended in different forms in HSE06 and r²SCAN, so part of their difference is one of structure. A cell of twice the area moves HSE06's energy of charge +4 by +0.44 eV, +3 by +0.37 eV, +2 by +0.58 eV and +1 by +0.42 eV, so the values aren't converged to better than that.", "HSE06": 12.53, "HISS": 13.6, "r²SCAN": 11.36}], "agreement": {"margin": 0.05, "all methods": {"on_each_member's_sign": {"agree": 3, "disagree": 0}, "on_each_pair's_order": {"agree": 3, "disagree": 0}}, "HISS against HSE06": {"on_each_member's_sign": {"agree": 3, "disagree": 0}, "on_each_pair's_order": {"agree": 3, "disagree": 0}, "mean_difference": 1.1, "mean_absolute_difference_as_percent_of_the_mean_size": 8.6, "mean_absolute_difference_in_changes_between_members_as_percent_of_their_mean_size": 8.3}, "r²SCAN against HSE06": {"on_each_member's_sign": {"agree": 3, "disagree": 0}, "on_each_pair's_order": {"agree": 3, "disagree": 0}, "mean_difference": -1.24, "mean_absolute_difference_as_percent_of_the_mean_size": 9.6, "mean_absolute_difference_in_changes_between_members_as_percent_of_their_mean_size": 14.3}}}, {"quantity": "the formation energy of charge −3, in eV, with atoms exchanged with their elements and the Fermi level at the valence edge of Al₀.₂₅Ga₀.₇₅N", "methods_and_checks": ["Plane-wave PAW DFT, with waves that fade out about a cutoff of 510 eV and end at 561, the one k-point (¼, ¼, ¼) and 0.01 eV of Gaussian smearing. The meta-GGA r²SCAN and the screened hybrid HSE06 each relaxed all the atoms, at a fixed lattice. Each cell is a periodic stack of 200 to 350 atoms or so, and a charge's images are corrected for in a model of layered dielectrics. Each charge has the lowest form that a search found near that site with the charge kept at the defect. Where a level lies outside the stack's gap, one of its charges is only metastable, and may lie several eV over a form that gives its carrier to the bands. A layer's band edges are calculated apart, in the same functional on a k-mesh, and lined up by the potential at its inner atoms. They are the bulk material's, and lack a thin layer's confinement, though a monolayer's are those of the lone sheet. A crystal's have r²SCAN's shift from spin–orbit coupling, which nothing else has, and a glass's lie in the tails of its bands. Against 10 measured levels of dangling bonds at Si and SiC under SiO₂, HSE06 was 0.58 eV off on average (28% of the gap). That failed our check, as it did no better between like cases than predicting no change. On Si its +1/0 levels were on average 0.31 eV too low (28%), and its 0/−1 levels 0.13 eV too high (12%). On SiC those of a C adatom over a second-layer C, which may not be the measured centre, were 2.01 eV too high (62%). On the hollow site, which was tried afterwards, its +1/0 level was 0.43 eV too low (13%), and its 0/−1 level 0.92 eV too high (28%). Against 46 measured levels of main-group defects in bulk crystals, placed in the middle of such stacks' channels, HSE06 gave a value for 43, and was 0.13 eV off on average (7% of the gap). That missed our marks, but beat predicting no change between like cases. Against 24 measured levels of transition metals placed likewise, HSE06 was 0.18 eV off on average (13% of the gap). That passed our check. Against 9 measured levels in insulators, which are less surely assigned, HSE06 gave a value for 7, and was 0.54 eV off on average (8% of the insulator's calculated gap), mostly too low. That missed our marks, but beat predicting no change between like cases. Against 36 measured valence offsets at insulators, HSE06 was 0.73 eV off on average (36% of their size), mostly too low. That missed our marks, but beat predicting no change between like cases. HSE06's isotropic hyperfine couplings were a median of 22% from 9 measured ones. That missed our marks, but beat predicting no change between like cases. On Al₂O₃ on Al₀.₂₅Ga₀.₇₅N(0001): The disorder of so small a cell leaves a built-in field of about 0.6 V/nm in the film, in HSE06, which shifts its levels with depth. The Al₂O₃ has partly ordered, following the crystal, with its O in five planes, so it is no true glass, though its band edges are taken as the glass's."], "members": [{"member": "6.0 Å into the Al₀.₂₅Ga₀.₇₅N from interface 1, the Ga face, (0001), of Al₀.₂₅Ga₀.₇₅N under Al₂O₃ (at Al83, which was bonded to four N)", "note": "In HSE06's charge +4, +3 and +2 a neighbouring N has moved into the vacant site and left its own, which makes another defect. So a level between such a charge and another joins two different defects. ", "HSE06": 15.83, "HISS": 17.46, "r²SCAN": 14.07}, {"member": "3.4 Å into the Al₀.₂₅Ga₀.₇₅N from interface 1, the Ga face, (0001), of Al₀.₂₅Ga₀.₇₅N under Al₂O₃ (at Al106, which was bonded to four N)", "note": "In HSE06's charge +4, +3 and +2 a neighbouring N has moved into the vacant site and left its own, which makes another defect. So a level between such a charge and another joins two different defects. In charge +4 the atoms ended in different forms in HSE06 and r²SCAN, so part of their difference is one of structure. ", "HSE06": 15.29, "HISS": 16.9, "r²SCAN": 13.54}, {"member": "0.8 Å into the Al₀.₂₅Ga₀.₇₅N from interface 1, the Ga face, (0001), of Al₀.₂₅Ga₀.₇₅N under Al₂O₃ (at Al143, which was bonded to three N and one O)", "note": "In HSE06's charge +4 and +3 a neighbouring N has moved into the vacant site and left its own, which makes another defect. So a level between such a charge and another joins two different defects. In HSE06 these atoms have left their sites in the clean stack, by up to 2.5 Å: in charge +4 and +3, O225; in charge +2 and +1, N125 and O225. The energies and levels of such a charge include that rearrangement. In charge +2 the atoms ended in different forms in HSE06 and r²SCAN, so part of their difference is one of structure. A cell of twice the area moves HSE06's energy of charge +4 by +0.44 eV, +3 by +0.37 eV, +2 by +0.58 eV and +1 by +0.42 eV, so the values aren't converged to better than that.", "HSE06": 14.91, "HISS": 16.5, "r²SCAN": 13.27}], "agreement": {"margin": 0.05, "all methods": {"on_each_member's_sign": {"agree": 3, "disagree": 0}, "on_each_pair's_order": {"agree": 3, "disagree": 0}}, "HISS against HSE06": {"on_each_member's_sign": {"agree": 3, "disagree": 0}, "on_each_pair's_order": {"agree": 3, "disagree": 0}, "mean_difference": 1.61, "mean_absolute_difference_as_percent_of_the_mean_size": 10.5, "mean_absolute_difference_in_changes_between_members_as_percent_of_their_mean_size": 4.3}, "r²SCAN against HSE06": {"on_each_member's_sign": {"agree": 3, "disagree": 0}, "on_each_pair's_order": {"agree": 3, "disagree": 0}, "mean_difference": -1.72, "mean_absolute_difference_as_percent_of_the_mean_size": 11.2, "mean_absolute_difference_in_changes_between_members_as_percent_of_their_mean_size": 13.0}}}]}